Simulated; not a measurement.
{"material": "P6₃/mmc TaS₂(0001) on Pm-3m ScAl₃(111)", "family": "joints between two conductors", "design": {"substrate": "ScAl3", "film": "TaS2", "fit": 1}, "method": "One abrupt interface between two stoichiometric slabs in vacuum, at 0 K, with the film strained to the substrate. Indices are on the axes of each space group's standard setting. Each crystal was relaxed beforehand in r²SCAN+rVV10 in VASP. The learned potential PET-MAD ranked its faces and endings, and with D3 chose the arrangement, and but for magnetic metals and some other magnets set the film's thinning and inner displacements and each slab's far face, which DFT holds as they are. r²SCAN+rVV10 in our DFT code (PAW, 480 eV, dipole correction) relaxed up to 6 Å on each side of the interface, and the same atoms of each slab alone, for up to three pairs of endings. The values are those of the pair with the highest work of separation less the cost of its two cuts, which is the potential's less what the bare slabs gain in DFT.", "check_against_measurements": {"summary": "The works were compared with published values for 30 pairs. The 6 pairs of solid elements, whose values rest on estimated surface energies, were 0.27 J/m² off (root mean square), but the 24 of a metal on a carbide, nitride or boride, mostly measured as liquid drops and then raised by 28% (the median by which the solid metals' calculated surface energies exceed their liquids' measured surface tensions), were 1.3 J/m² too high on average, and their differences hardly beat predicting none (1.15 against 1.26 J/m²). The work functions of 41 faces, nearly all of elements, were 0.31 eV off, and 0.11 eV too low on average. Works between other compounds, and the distance, are unchecked. About a fifth of the library was added after this comparison: most of its magnets, ordered alloys and semimetals, every crystal of over 24 atoms, and those with Pr, Nd or a noble gas.", "properties": {"work of separation": {"bar": "missed, with an error in a change of 1.18 J/m², against a bar of 0.45 and 1.44 for predicting no change", "least_change_taken_as_resolved": "1.45 J/m²"}, "contact potential": {"bar": "missed, with an error in a change of 0.41 eV, against a bar of 0.30 and 0.82 for predicting no change", "least_change_taken_as_resolved": "0.45 eV"}}}, "warnings": ["Nothing tests how far the two crystals would react in time, or whether this interface could be grown. Other faces, endings or oxygen contents can give very different values."], "substrate": {"formula": "ScAl3", "space_group": "Pm-3m", "lattice_lengths_A": [4.079, 4.079, 4.079], "face": "(111)", "cells_in_the_ending": 1, "outer_planes_before_relaxing": "ScAl₃, ScAl₃ at 2.4 Å", "on_the_relaxed_bare_face": "each element's outermost atom lies at a depth of 0.0 Å for Al and 0.2 Å for Sc", "bare_work_function_eV": 4.36}, "film": {"formula": "TaS2", "space_group": "P6_3/mmc", "lattice_lengths_A": [3.322, 3.322, 12.152], "face": "(0001)", "cells_in_the_ending": 1, "outer_planes_before_relaxing": "S, Ta at 1.6 Å", "on_the_relaxed_bare_face": "each element's outermost atom lies at a depth of 0.0 Å for S and 1.6 Å for Ta", "note": "The lattice lengths are the unstrained crystal's, and the bare levels the strained film's.", "bare_work_function_eV": 6.13}, "fit": "3 cells of TaS₂(0001) on 1 of ScAl₃(111), with [01-10] along [10-1], in 28.8 Å² and 38 atoms; the film is strained by +0.3% and +0.3% in the plane and −0.3% along its normal", "values": {"work_of_separation_J_per_m2": 1.75, "shortest_distance_across_A": 2.41, "contact_potential_eV": 1.77}, "standard_errors": {}, "definitions": {"work_of_separation_J_per_m2": "The energy to part the interface into two relaxed slabs, with the film still strained.", "shortest_distance_across_A": "The shortest distance between an atom of the substrate and one of the film.", "contact_potential_eV": "The film's work function less the substrate's, on the bare faces that join."}, "search": ["the learned potential PET-MAD, with D3's dispersion, relaxed 32 placings, and has a work of separation of 2.04 J/m² for this one", "ScAl₃ ends, before relaxing and in one cell of its face, in ScAl₃, ScAl₃ at 2.4 Å", "TaS₂ ends, before relaxing and in one cell of its face, in S, Ta at 1.6 Å"], "other_endings": [], "bonding": "shortest distance across 2.41 Å (S–Al, the film's atom first); contacts within 1.17 times their covalent radii and 0.7 Å of both atoms' shortest: S–Al 10.4 per nm² at 2.41–2.42 Å, S–Sc 10.4 per nm² at 2.76 Å", "structure": {"cell_A": [[5.769, 0.0, 0.0], [-2.885, 4.996, 0.0], [0.0, 0.0, 34.56]], "symbols": "Sc Al Al Al Sc Al Al Al Sc Al Al Al Sc Al Al Al Sc Al Al Al S Ta S S Ta S S Ta S S Ta S S Ta S S Ta S", "substrate_atoms": 20, "positions_from_the_learned_potential_A": [[-0.0, 3.33, 6.95], [4.31, 0.85, 6.87], [2.88, 3.31, 6.87], [1.46, 0.85, 6.87], [5.77, 0.0, 9.33], [1.45, 2.49, 9.27], [2.88, 0.01, 9.27], [4.31, 2.49, 9.27], [2.88, 1.67, 11.65], [-1.44, 4.16, 11.65], [-0.0, 1.67, 11.65], [1.44, 4.16, 11.65], [-0.0, 3.33, 13.99], [4.35, 0.81, 14.01], [2.9, 3.36, 14.0], [1.41, 0.82, 14.0], [2.88, 4.99, 16.56], [1.49, 2.43, 16.26], [2.91, 0.07, 16.27], [4.25, 2.48, 16.26], [1.92, 3.32, 27.69], [2.88, 4.99, 26.14], [1.92, 3.32, 24.59], [0.98, 4.99, 21.64], [2.89, 4.99, 20.07], [0.92, 4.98, 18.53], [-0.97, 4.99, 27.69], [2.88, 1.66, 26.14], [-0.97, 4.99, 24.59], [0.96, 1.64, 21.64], [2.89, 1.66, 20.12], [0.98, 1.7, 18.53], [4.8, 1.66, 27.69], [-0.01, 3.32, 26.14], [4.8, 1.66, 24.59], [3.84, 3.34, 21.64], [0.0, 3.32, 20.13], [-1.89, 3.29, 18.53]], "relaxed_positions_A": [[-0.0, 3.33, 6.95], [4.31, 0.85, 6.87], [2.88, 3.31, 6.87], [1.46, 0.85, 6.87], [5.77, 0.0, 9.33], [1.45, 2.49, 9.27], [2.88, 0.01, 9.27], [4.31, 2.49, 9.27], [2.88, 1.67, 11.65], [-1.44, 4.16, 11.65], [0.0, 1.67, 11.65], [1.44, 4.16, 11.65], [-0.0, 3.33, 14.02], [4.35, 0.8, 14.01], [2.9, 3.37, 14.0], [1.4, 0.82, 14.01], [2.89, 4.99, 16.56], [1.49, 2.43, 16.25], [2.92, 0.07, 16.25], [4.25, 2.48, 16.25], [1.93, 3.33, 27.69], [2.89, 5.0, 26.13], [1.93, 3.33, 24.59], [0.98, 5.0, 21.62], [2.89, 4.99, 20.07], [0.93, 4.98, 18.5], [-0.96, 4.99, 27.69], [2.89, 1.67, 26.13], [-0.96, 5.0, 24.59], [0.96, 1.65, 21.62], [2.89, 1.66, 20.1], [0.97, 1.7, 18.5], [4.81, 1.66, 27.69], [0.0, 3.33, 26.13], [4.81, 1.66, 24.59], [3.84, 3.34, 21.62], [0.0, 3.32, 20.12], [-1.89, 3.3, 18.5]], "largest_force_eV_per_A": 0.014}, "run_times": ["structure search with the learned potential PET-MAD and D3 (38 atoms): 57 s on 16 vCPUs (AMD EPYC).", "r²SCAN+rVV10 relaxation of a slab in our DFT code, 3 runs (18 to 38 atoms): 19 to 63 s each on 16 vCPUs (AMD EPYC, Intel Xeon).", "r²SCAN+rVV10 single point of a slab in our DFT code, 3 runs (18 to 38 atoms): 14 to 42 s each on 16 vCPUs (AMD EPYC, Intel Xeon)."]}